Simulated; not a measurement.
{"formula": "Ho5Re2O12", "space_group": "C2/m", "property": "band gap and magnetic moments under pressure", "method": {"name": "r²SCAN, from cells of slightly less and more volume with the shape and atoms relaxed, at 0 K", "program": "our DFT code", "known_error": "In our tests of r²SCAN on nine mostly stiff crystals without moments, the gap's dE/d ln V was on average 1.0 eV from the measured one and its dE/dP 7 meV per GPa, though a soft crystal's error per GPa can be many times that, and those tests say nothing of a magnet's slopes; none of those tests used our PAW files with 4f in the core."}, "notes": ["With 4f held in the core, the band edges are those of the other electrons, and the real crystal may have a 4f level between them.", "The remaining notes are on the crystal's structure and ground state.", "Ho is calculated as trivalent, with its 4f electrons held in the core, so their moment and levels are left out. Its PAW file is pslibrary's, regenerated with an added f projector that was set by agreement with VASP.", "The ground state's band edges weren't searched for again with spin–orbit coupling, so its gap with that may be too wide. The ground state's two gaps alone don't show whether spin–orbit coupling has inverted the bands.", "The ground state's values with spin–orbit coupling are our DFT code's without it, plus the changes that VASP finds in r²SCAN, since our DFT code can't add it with our PAW files that hold 4f electrons in the core.", "r²SCAN can choose the wrong magnetic order, or give one to a crystal that really has none."], "caution": "Some of these results are doubtful; see the notes after them.", "values": {"gap_slope_with_pressure_meV_per_GPa": -4.5, "gap_slope_with_log_volume_eV": 0.84, "least_direct_gap_slope_with_log_volume_eV": 0.82, "log_moment_slope_with_log_volume": 0.3, "hydrostatic_bulk_modulus_GPa": 187}, "structure": {"cell": {"a": 12.307, "b": 5.594, "c": 7.457, "beta": 107.94}, "sites": [["Ho", "2a", 0, 0, 0], ["Ho", "4i", 0.3034, 0, 0.1413], ["Ho", "4i", 0.3143, 0, 0.6752], ["Re", "4h", 0, 0.2132, 0.5], ["O", "4i", -0.0013, 0, 0.7066], ["O", "4i", 0.4989, 0, 0.3224], ["O", "8j", 0.154, 0.2521, 0.0736], ["O", "8j", 0.1651, 0.2532, 0.5844]], "relaxed_in": "r²SCAN", "starting_structure": "a measured one from the Crystallography Open Database"}, "ground_state": {"method": "r²SCAN", "program": "our DFT code", "energy_above_hull_meV_per_atom": 0, "band_gap_eV": 0.09, "band_gap_with_spin_orbit_eV": 0.06, "magnetic_order_without_4f_moments": "ferromagnetic", "kind_of_order_is_decided_in_this_method": false}, "notes_on_the_results": {"notes": ["With 1% less and more volume (steps of 0.01 in ln V), and the shape and atoms relaxed, in the same magnetic order, the pressure changes by +1.91 and −1.83 GPa, which is a bulk modulus of 187 GPa. Each 1% of volume changes a by 0.30%, b by 0.34% and c by 0.35%, and the angles too.", "The r²SCAN gap changes by −8 meV when squeezed and by +8 meV when stretched, so dE/d ln V is 0.84 eV and dE/dP is −4.5 meV per GPa.", "The gap stays direct, so the least direct gap has nearly the same slope.", "The integral of the spin density's size, which is 0.06 μB per atom, changes by −0.30% when squeezed and by +0.30% when stretched, so d ln m/d ln V is 0.30. The net moment doesn't change.", "A slope of under 1 eV in the volume is within the method's error, so even its sign is unsure.", "Spin–orbit coupling may invert the bands, and these values, which leave it out, could then be far off.", "The remaining notes are on the crystal's structure and ground state.", "The magnetic order is undecided, since the lowest states are too close to rank with confidence.", "In r²SCAN, a gap as narrow as this crystal's is often half the real one, or less."]}, "run_times": {"this_property": ["Our DFT code, r²SCAN relaxation in a fixed cell, 7 runs (19 atoms, 405 k-points, spin-polarised): from 60 s (2 steps) to 2.0 min (5 steps) on 16 vCPUs (AMD EPYC), summing to 10 min.", "Our DFT code, r²SCAN single point with band energies, 3 runs (19 atoms, 405 k-points, spin-polarised): from 38 s (bands at 143 k-points) to 69 s (bands at 286 k-points) on 16 vCPUs (AMD EPYC), summing to 2.7 min.", "Together these used 3.4 vCPU-hours."]}}